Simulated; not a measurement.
{"formula": "Ca2AgAuSb2", "space_group": "Pm", "property": "Mössbauer parameters", "of": {"nucleus": "121Sb"}, "method": {"name": "r²SCAN+rVV10", "program": "dft", "known_error": "In our tests its isomer shifts missed 16 measured ones by 0.5 mm/s on average, and its quadrupole couplings missed 83 measured ones of various elements, three of them Sb's, by 10% in the median."}, "notes": ["The parameters are for atoms at rest. Velocities are for the γ ray of 37.13 keV. The coupling is eQVzz, for the ground level's tabulated quadrupole moment Q of −543 mb (Stone, IAEA, INDC(NDS)-0833, 2021). A site's number counts its element's sites in the structure's order.", "The isomer shift is against InSb, from the density at the nucleus by a straight line that is fitted to the measured shifts of 16 sites. In our tests that line put InSb itself at +0.47 mm/s, and not at zero. How well it ranks similar crystals hasn't been tested.", "Spin–orbit coupling is left out, which can move the gradients at and beside Au and Sb. In our tests it moved some heavy elements' by next to nothing, and Bi's in Bi₂Se₃ by over half.", "Where the asymmetry is near 1, the signs and Vzz's axis say little."], "caution": "Some of these results are doubtful; see the notes after them.", "structure": {"cell": {"a": 8.261, "b": 4.768, "c": 15.818, "beta": 100.03}, "sites": [["Ca", "1a", 0, 0, 0], ["Ca", "1a", 0.2485, 0, 0.7498], ["Ca", "1a", 0.4979, 0, 0.4986], ["Ca", "1a", 0.7486, 0, 0.2493], ["Ca", "1b", 0.246, 0.5, 0.2484], ["Ca", "1b", 0.4951, 0.5, 0.9969], ["Ca", "1b", 0.7462, 0.5, 0.7486], ["Ca", "1b", 0.9968, 0.5, 0.4995], ["Ag", "1a", 0.4346, 0, 0.3109], ["Ag", "1a", 0.6842, 0, 0.0609], ["Ag", "1a", 0.9349, 0, 0.8116], ["Ag", "1b", 0.9352, 0.5, 0.312], ["Au", "1a", 0.1867, 0, 0.5631], ["Au", "1b", 0.1866, 0.5, 0.0615], ["Au", "1b", 0.4344, 0.5, 0.8096], ["Au", "1b", 0.6839, 0.5, 0.5624], ["Sb", "1a", 0.1227, 0, 0.3744], ["Sb", "1a", 0.373, 0, 0.1238], ["Sb", "1a", 0.6225, 0, 0.8735], ["Sb", "1a", 0.8726, 0, 0.6239], ["Sb", "1b", 0.1221, 0.5, 0.8739], ["Sb", "1b", 0.3721, 0.5, 0.6237], ["Sb", "1b", 0.6221, 0.5, 0.3736], ["Sb", "1b", 0.8719, 0.5, 0.1237]], "relaxed_in": "r²SCAN+rVV10", "starting_structure": "a calculated one from the Open Quantum Materials Database"}, "values": {"sites": {"Sb1": {"isomer_shift_mm_per_s": 1.1, "quadrupole_coupling_mm_per_s": -2.49, "Vzz_1e21_V_per_m2": 5.67, "asymmetry": 0.05, "Vzz_axis": "towards a neighbouring Au"}, "Sb2": {"isomer_shift_mm_per_s": 0.91, "quadrupole_coupling_mm_per_s": -2.75, "Vzz_1e21_V_per_m2": 6.27, "asymmetry": 0.92, "Vzz_axis": "along b"}, "Sb3": {"isomer_shift_mm_per_s": 0.92, "quadrupole_coupling_mm_per_s": 2.74, "Vzz_1e21_V_per_m2": -6.24, "asymmetry": 0.87, "Vzz_axis": "at 35° to its shortest bond (to Ag)"}, "Sb4": {"isomer_shift_mm_per_s": 0.73, "quadrupole_coupling_mm_per_s": 2.77, "Vzz_1e21_V_per_m2": -6.32, "asymmetry": 0.02, "Vzz_axis": "towards a neighbouring Ag"}, "Sb5": {"isomer_shift_mm_per_s": 0.93, "quadrupole_coupling_mm_per_s": 2.67, "Vzz_1e21_V_per_m2": 6.08, "asymmetry": 1.0}, "Sb6": {"isomer_shift_mm_per_s": 0.61, "quadrupole_coupling_mm_per_s": 0.23, "Vzz_1e21_V_per_m2": -0.52, "asymmetry": 0.43, "Vzz_axis": "at 31° to its shortest bond (to Au)"}, "Sb7": {"isomer_shift_mm_per_s": 1.08, "quadrupole_coupling_mm_per_s": -2.58, "Vzz_1e21_V_per_m2": 5.9, "asymmetry": 0.06, "Vzz_axis": "towards a neighbouring Au"}, "Sb8": {"isomer_shift_mm_per_s": 1.03, "quadrupole_coupling_mm_per_s": -2.52, "Vzz_1e21_V_per_m2": 5.75, "asymmetry": 0.19, "Vzz_axis": "towards a neighbouring Au"}}, "mean_isomer_shift_mm_per_s": 0.91}, "ground_state": {"method": "r²SCAN+rVV10", "program": "dft", "energy_above_hull_meV_per_atom": 43, "magnetic_order": "none"}, "notes_on_the_results": {"notes": ["At Sb5 the asymmetry is so near 1 that the quadrupole coupling and Vzz have no sign.", "At Sb6, a coarser mesh of k-points changes the quadrupole coupling by 0.01 mm/s.", "By Löwdin's projections, Sb2's valence shell holds 1.65 s and 4.03 p electrons, of which the p orbital along the axis of Vzz holds 1.31 electrons, and the two across it 1.36 each on average; Sb3's valence shell holds 1.64 s and 4.04 p electrons, of which the p orbital along the axis of Vzz holds 1.38 electrons, and the two across it 1.33 each on average; Sb4's valence shell holds 1.65 s and 3.99 p electrons, of which the p orbital along the axis of Vzz holds 1.37 electrons, and the two across it 1.31 each on average. These counts move charge from anions to cations, so they compare only between sites with like neighbours, and to about 0.03 electron. In our tests an imbalance of under 0.2 electron followed the gradient poorly. In a few test crystals an s electron was worth about −19 mm/s of shift, and a p electron +1.", "The remaining notes are on the crystal's structure and ground state.", "The ground state's bands, in r²SCAN+rVV10, touch or overlap only slightly, and that functional can close a real gap."]}, "run_times": {"this_property": ["r²SCAN+rVV10 single point with electric field gradients, 2 runs (24 atoms): 75 s (162 k-points) and 2.5 min (324 k-points) on 16 vCPUs (AMD EPYC).", "r²SCAN+rVV10 single point (24 atoms, 162 k-points): 2.1 min on 16 vCPUs (AMD EPYC).", "Together these used 94 vCPU-minutes."]}}